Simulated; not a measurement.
{"material": "Ti(0001) on AlF₃(10−10) (rhombohedral trifluoride structure)", "family": "metal films on oxides and halides", "design": {"metal": "Ti(0001)", "substrate": "AlF3(10-10)"}, "interface": "Ti(0001) on AlF₃(10−10) (rhombohedral trifluoride structure)", "metal_structure": "hcp", "model": "A clean film on a clean face, at 0 K. It is strained to a common cell with at least six of its atoms to a layer, and never to a smaller one or a multiple of that, even where the two lattices match, so it usually meets the face at many different sites. The work of adhesion is the work to part them, or twice the metal's surface energy if that is less. The contact angle follows from it by the Young–Dupré equation.", "method": "r²SCAN+rVV10 with PAW at 450 eV, in the DFT code. The learned potential PET-MAD searched for the face's reconstruction and the film's placing, and DFT relaxed the lowest that it found, with the ceramic's lower half held and the film's outer layers rigid. There is no dipole correction. Each material's crystal and surface energy, and an insulator's band edges, were calculated once beforehand, and aren't among this design's timed runs.", "check_against_measurements": {"summary": "The work of adhesion was compared with published wetting, mostly read at second hand (Harding 1970, Ogino 1973, Li 1992, Gladkikh 2015, and others). Nearly all is of liquid drops, whose works were divided by 0.78, the median ratio of the liquids' measured tensions to the calculated surface energies. On 46 pairs, changes were 0.73 J/m² off, against 0.84 for predicting none, but changes of substrate alone were no better than predicting none, and Fe, Co and Ni on silica came out about 1 J/m² too low. So the least change is supported only for a change of metal. A single contact angle, fitted to all pairs, does better, at 0.60. Pairs that reacted in the laboratory were left out, though some are allowed here, such as Ti on MgO. The angle was not scored, and the height and the barrier are unchecked. Three pairs that were found later, on Y₂O₃ and BaTiO₃, were missed by 0.4 to 0.6 J/m², and leave those figures nearly as they are. Only 16 of the listed crystals were compared, so the rest are unchecked, as are films of Sb, Bi and compounds.", "properties": {"work of adhesion": {"bar": "missed, with an error in a change of 0.73 J/m² where at most 0.45 was allowed, and 73% of signs right where 80% were needed", "least_change_taken_as_resolved": "0.8 J/m²"}}, "failed": {"a work of adhesion's change between two substrates": "an error in a change of 0.68 J/m², against a bar of 0.45 and 0.60 for predicting no change"}}, "caution": "Some of these results are doubtful; see the notes after them.", "work_of_adhesion_J_per_m2": 1.69, "work_to_part_J_per_m2": 1.69, "work_to_part_before_sides_relax_J_per_m2": 3.84, "work_to_part_by_PET_MAD_J_per_m2": 1.57, "given_back_as_sides_relax_J_per_m2": {"film": 0.14, "ceramic": 2.0}, "contact_angle_degrees": 107, "metal_surface_energy_J_per_m2": 2.4, "ceramic_surface_energy_mean_of_both_faces_J_per_m2": 1.28, "first_layer_above_highest_ceramic_atom_angstrom": 1.25, "first_layer_to_nearest_ceramic_atom": {"Ti–F": {"least_angstrom": 2.0, "mean_angstrom": 2.31, "film_atoms": 8, "film_atoms_near_the_least": 6, "near_means_within_angstrom": 0.35}, "Ti–Al": {"least_angstrom": 2.68, "mean_angstrom": 3.09, "film_atoms": 8, "film_atoms_near_the_least": 4, "near_means_within_angstrom": 0.35}}, "in_the_top_angstrom_of_a_cell_of_the_bare_face": "2 F", "area_angstrom2": 60.0, "film_principal_strains": [0.0665, -0.0532], "angle_as_laid_between_film_shortest_in_plane_bond_and_face_shortest_repeat_degrees": 33.0, "k_mesh": [5, 2, 1], "electron_barrier_with_HSE06_edges_eV": 2.83, "ceramic_HSE06_gap_on_its_mesh_eV": 10.71, "barrier_range_over_the_middle_atoms_eV": 1.35, "barrier_definition": "The bulk's HSE06 conduction edge, lined up on the electrostatic potential at the slab's middle atoms, less the slab's r²SCAN+rVV10 Fermi level. The range is the span of those atoms' line-ups. That span is between single sites of a thin, relaxed slab, and isn't the mean's error. In 173 test designs the innermost atoms alone moved the mean by at most about 0.25 eV.", "bulk_HSE06_and_r2SCAN_edges_seconds_on_16_CPUs": 45, "crystals": ["AlF₃ is indexed in R-3c, with a = 4.802 Å, c = 12.491 Å, as DFT relaxed it. It started from the Crystallography Open Database's entry 1000467, which PET-MAD relaxed first."], "structure_relaxed_by_PET_MAD": {"cell_angstrom": [[-1.723, 4.482, 0.0], [-11.66, -4.482, 0.0], [0.0, 0.0, 28.254]], "elements": ["F", "F", "F", "Al", "Al", "F", "F", "F", "F", "F", "F", "Al", "Al", "F", "F", "F", "F", "F", "F", "Al", "Al", "F", "F", "F", "F", "F", "F", "Al", "Al", "F", "F", "F", "F", "F", "F", "Al", "Al", "F", "F", "F", "F", "F", "F", "Al", "Al", "F", "F", "F", "Ti", "Ti", "Ti", "Ti", "Ti", "Ti", "Ti", "Ti", "Ti", "Ti", "Ti", "Ti", "Ti", "Ti", "Ti", "Ti", "Ti", "Ti", "Ti", "Ti", "Ti", "Ti", "Ti", "Ti", "Ti", "Ti", "Ti", "Ti", "Ti", "Ti", "Ti", "Ti"], "positions_angstrom": [[-9.545, -3.097, 5.5], [-5.054, 2.615, 5.503], [-7.877, 0.176, 6.797], [-4.026, -1.445, 6.904], [-11.508, 0.614, 6.903], [-1.625, 1.316, 6.797], [-11.884, -1.04, 6.922], [-5.413, -0.468, 6.921], [-6.192, 1.727, 7.905], [-10.993, -3.19, 7.902], [-3.051, -0.632, 8.058], [-0.953, 2.166, 8.077], [-6.809, -0.006, 8.078], [-10.241, 0.665, 8.059], [-7.124, -1.751, 8.369], [-2.355, 3.25, 8.37], [-1.512, 0.986, 9.309], [-8.015, 0.495, 9.309], [-11.724, -1.414, 9.477], [-7.773, -2.988, 9.477], [-1.943, -0.747, 9.477], [-5.545, -0.08, 9.477], [-4.12, 2.014, 9.749], [-9.263, -2.014, 9.749], [-10.16, 0.235, 10.606], [-3.272, -0.251, 10.601], [-7.018, -2.139, 10.899], [-4.762, 0.728, 10.827], [-10.6, -1.477, 10.865], [-2.505, 3.656, 10.877], [-11.006, -3.188, 11.231], [-6.254, 1.715, 11.06], [-5.378, -0.526, 11.984], [-11.9, -0.933, 12.064], [-4.058, 1.612, 12.222], [-11.7, -4.462, 12.274], [-7.5, 2.223, 12.196], [-9.472, -1.577, 12.321], [-8.048, 0.503, 12.463], [-1.509, 1.066, 12.453], [-2.566, 3.261, 13.315], [-7.044, -1.752, 13.4], [-11.148, -3.814, 13.906], [-8.529, -0.782, 13.611], [-2.872, 1.479, 13.522], [-6.412, 2.01, 13.612], [-3.325, -0.238, 13.821], [-10.53, 1.325, 14.634], [-5.933, 1.86, 15.53], [-5.319, 4.72, 15.788], [-8.888, 0.758, 15.883], [-8.2, 3.768, 16.081], [-11.649, -0.169, 15.623], [-11.178, 2.626, 16.115], [-14.559, -1.611, 15.96], [-14.019, 1.38, 15.755], [-7.451, 1.896, 18.0], [-6.838, 4.831, 18.131], [-10.474, 0.693, 18.103], [-9.813, 3.64, 18.197], [-13.266, -0.245, 17.973], [-13.001, 2.478, 18.068], [-4.734, 3.001, 17.985], [-15.634, 1.23, 18.097], [-5.844, 1.895, 20.441], [-5.248, 4.696, 20.441], [-8.758, 0.774, 20.441], [-8.162, 3.575, 20.441], [-11.673, -0.346, 20.441], [-11.077, 2.455, 20.441], [-14.588, -1.467, 20.441], [-13.992, 1.334, 20.441], [-7.588, 2.081, 22.754], [-6.992, 4.883, 22.754], [-10.503, 0.961, 22.754], [-9.907, 3.762, 22.754], [-13.418, -0.16, 22.754], [-12.822, 2.642, 22.754], [-4.673, 3.202, 22.754], [-15.737, 1.521, 22.754]]}, "structure_relaxed_by_DFT": {"cell_angstrom": [[-1.723, 4.482, 0.0], [-11.66, -4.482, 0.0], [0.0, 0.0, 28.254]], "elements": ["F", "F", "F", "Al", "Al", "F", "F", "F", "F", "F", "F", "Al", "Al", "F", "F", "F", "F", "F", "F", "Al", "Al", "F", "F", "F", "F", "F", "F", "Al", "Al", "F", "F", "F", "F", "F", "F", "Al", "Al", "F", "F", "F", "F", "F", "F", "Al", "Al", "F", "F", "F", "Ti", "Ti", "Ti", "Ti", "Ti", "Ti", "Ti", "Ti", "Ti", "Ti", "Ti", "Ti", "Ti", "Ti", "Ti", "Ti", "Ti", "Ti", "Ti", "Ti", "Ti", "Ti", "Ti", "Ti", "Ti", "Ti", "Ti", "Ti", "Ti", "Ti", "Ti", "Ti"], "positions_angstrom": [[-9.545, -3.097, 5.5], [-5.054, 2.615, 5.503], [-7.877, 0.176, 6.797], [-4.026, -1.445, 6.904], [-11.508, 0.614, 6.903], [-1.625, 1.316, 6.797], [-11.884, -1.04, 6.922], [-5.413, -0.468, 6.921], [-6.192, 1.727, 7.905], [-10.993, -3.19, 7.902], [-3.051, -0.632, 8.058], [-0.953, 2.166, 8.077], [-6.809, -0.006, 8.078], [-10.241, 0.665, 8.059], [-7.124, -1.751, 8.369], [-2.355, 3.25, 8.37], [-1.512, 0.986, 9.309], [-8.015, 0.495, 9.309], [-11.724, -1.414, 9.477], [-7.773, -2.988, 9.477], [-1.943, -0.747, 9.477], [-5.545, -0.08, 9.477], [-4.12, 2.014, 9.749], [-9.263, -2.014, 9.749], [-10.165, 0.234, 10.576], [-3.277, -0.255, 10.568], [-7.001, -2.147, 10.87], [-4.761, 0.724, 10.848], [-10.603, -1.471, 10.895], [-2.494, 3.679, 10.842], [-11.01, -3.171, 11.252], [-6.256, 1.702, 11.05], [-5.373, -0.547, 11.956], [-11.909, -0.907, 12.042], [-4.034, 1.56, 12.225], [-11.72, -4.458, 12.293], [-7.502, 2.209, 12.203], [-9.472, -1.527, 12.323], [-8.066, 0.503, 12.44], [-1.53, 1.054, 12.427], [-2.576, 3.236, 13.248], [-7.053, -1.735, 13.358], [-11.176, -3.831, 13.916], [-8.511, -0.75, 13.648], [-2.855, 1.464, 13.569], [-6.396, 2.01, 13.572], [-3.274, -0.28, 13.841], [-10.529, 1.265, 14.602], [-5.902, 1.842, 15.501], [-5.326, 4.694, 15.814], [-8.923, 0.663, 15.974], [-8.254, 3.733, 16.054], [-11.668, -0.235, 15.623], [-11.168, 2.535, 16.08], [-14.612, -1.643, 15.983], [-14.061, 1.402, 15.805], [-7.436, 1.844, 17.96], [-6.865, 4.771, 18.105], [-10.529, 0.606, 18.093], [-9.814, 3.518, 18.173], [-13.295, -0.333, 17.931], [-12.948, 2.414, 18.059], [-4.755, 2.957, 17.992], [-15.655, 1.189, 18.079], [-5.899, 1.924, 20.4], [-5.303, 4.726, 20.4], [-8.814, 0.804, 20.4], [-8.218, 3.605, 20.4], [-11.729, -0.317, 20.4], [-11.133, 2.485, 20.4], [-14.644, -1.437, 20.4], [-14.048, 1.364, 20.4], [-7.644, 2.111, 22.714], [-7.048, 4.912, 22.714], [-10.559, 0.991, 22.714], [-9.963, 3.792, 22.714], [-13.474, -0.13, 22.714], [-12.878, 2.671, 22.714], [-4.729, 3.232, 22.714], [-15.793, 1.551, 22.714]]}, "notes_on_the_results": {"warnings": ["This interface has reacted: the film has pulled 1 F out of place, breaking each one's shortest bond to the ceramic. So these works are not those of an intact interface."]}, "run_times": ["search of a film's placings with PET-MAD (80 atoms): 76 s on 16 vCPUs (Intel Xeon).", "r²SCAN+rVV10 relaxation of a slab, 6 runs (32 to 80 atoms): 53 to 362 s each on 16 vCPUs (AMD EPYC).", "r²SCAN+rVV10 levels of a slab (80 atoms): 39 s on 16 vCPUs (AMD EPYC)."]}